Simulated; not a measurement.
{"formula": "La8Ga2Sb", "space_group": "C2/m", "property": "plasma frequency and Fermi velocity", "method": {"name": "r²SCAN", "program": "The DFT code and BoltzTraP2 26.3.1", "known_error": "In our tests on 28 metals, its plasma frequencies missed the measured ones by 13% in the median and were mostly too high, most of all in the magnets Fe and FeSn, at 1.7 and 2.6 times the measured."}, "notes": ["BoltzTraP2 interpolated the bands from 12178 irreducible k-points. The sums over the Fermi surface are at 300 K, without spin–orbit coupling. The plasma frequency is Drude's, unscreened. All electrons are taken to have one mean free path λ, which isn't calculated. Correlations that make electrons heavier are left out."], "values": {"plasma_frequency_eV": 2.2, "rms_fermi_velocity_1e5_m_per_s": 2.43, "resistivity_times_mean_free_path_1e-16_ohm_m2": 26.5, "lowest_plasma_frequency_eV": 1.95, "highest_plasma_frequency_eV": 2.53, "resistivity_times_mean_free_path_along_best_axis_1e-16_ohm_m2": 20.4, "resistivity_times_mean_free_path_along_worst_axis_1e-16_ohm_m2": 33.3}, "structure": {"cell": {"a": 17.944, "b": 4.917, "c": 8.317, "beta": 111.14}, "sites": [["La", "4i", 0.1103, 0, 0.437], ["La", "4i", 0.1705, 0, 0.9262], ["La", "4i", 0.3361, 0, 0.7412], ["La", "4i", 0.4444, 0, 0.2584], ["Ga", "4i", 0.2826, 0, 0.3207], ["Sb", "2a", 0, 0, 0]], "relaxed_in": "r²SCAN", "starting_structure": "a calculated one from the Alexandria database"}, "ground_state": {"method": "r²SCAN", "program": "dft", "energy_above_hull_meV_per_atom": 77, "magnetic_order": "none"}, "notes_on_the_results": {"notes": ["The plasma frequency is 2.53 eV along b, 2.08 at 28° from the normal to the ab plane and 1.95 at 7° from [10−1], with a root mean square of 2.20. On their own k-mesh, these sums have 0.98 states per eV and atom at the Fermi level.", "The resistivity times λ is 20.4 × 10⁻¹⁶ Ω m² along b, 29.1 at 27° from the normal to the ab plane and 33.3 at 7° from [10−1], with a harmonic mean of 26.5."]}, "run_times": {"this_property": ["r²SCAN single point with band energies, 19 runs (11 atoms, 135 k-points): from 16 s (bands at 72 k-points) to 1.9 min (bands at 1,740 k-points) on 16 vCPUs (AMD EPYC), summing to 21 min.", "BoltzTraP2, band interpolation and Boltzmann transport, 4 runs (11 atoms): from 3 s (9 bands, 72 irreducible k-points) to 8 s (10 bands, 1,334 irreducible k-points) on 4 vCPUs (Intel Xeon), summing to 17 s.", "BoltzTraP2, band interpolation and Boltzmann transport, 2 runs (11 atoms, 10 bands): 41 s (4,225 irreducible k-points) and 7.3 min (12,178 irreducible k-points) on 32 vCPUs.", "Together these used 10 vCPU-hours."]}}